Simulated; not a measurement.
{"formula": "EuAl2Cl8", "space_group": "P2/c", "property": "relaxed structure and formation energy", "method": {"name": "r²SCAN+rVV10", "program": "dft", "known_error": "On layered crystals in our tests, it missed measured formation enthalpies by 0.08 eV per atom and volumes by 1.9% on average. Its competing phases and elements may have used any of our builds. Put on one zero, their energies agreed within 0.13 meV per atom in nine of ten, but about one magnetic run in fifty ended in another state."}, "notes": ["The hull is built from a list of measured and predicted phases of these elements, in the same method. Most of those were relaxed by a learned potential and then loosely by DFT, which in a few left the potential's cell as it was.", "A label such as Cl1 counts that element's sites, in the structure's order.", "Our list of phases has no other structure of this formula, so none was compared.", "r²SCAN can make the volume of a compound of divalent Eu 5% too small.", "r²SCAN+rVV10 can choose the wrong magnetic order, or give one to a crystal that really has none."], "caution": "Some of these results are doubtful; see the notes after them.", "values": {"formation_energy_eV_per_atom": -2.131, "energy_above_hull_meV_per_atom": 0, "cohesive_energy_eV_per_atom": 3.98, "band_gap_eV": 1.83, "gap_is_direct": true, "least_direct_gap_eV": 1.83, "density_g_per_cm3": 2.75, "volume_Å3_per_atom": 26.89, "magnetic_order": "ferromagnetic", "kind_of_order_is_decided_in_this_method": false, "net_moment_μB_per_formula_unit": 7.0, "dimensions_of_bonding": 2, "is_polar": false, "nearest_neighbours_Å": {"Al–Cl": 2.15, "Eu–Cl": 2.97}, "neighbours": {"Eu": "8 Cl (2 at 2.97, 4 at 3.00 and 2 at 3.02 Å) [EuCl₈ triangular dodecahedron]", "Al": "4 Cl at 2.15 Å [AlCl₄ tetrahedron, angles 104 to 113°]", "Cl1": "1 Al at 2.15 Å and 1 Eu at 3.02 Å", "Cl2": "1 Al at 2.15 Å and 1 Eu at 3.00 Å", "Cl3": "1 Al at 2.15 Å and 1 Eu at 2.97 Å", "Cl4": "1 Al at 2.15 Å and 1 Eu at 3.00 Å"}, "shortest_distances_of_other_pairs_Å": {"Eu–Al": 3.78}, "lowest_mixture_of_other_formulas": [{"formula": "AlCl3", "space_group": "C2/m", "share_of_atoms": 0.707, "formation_energy_eV_per_atom": -1.856, "structure_is_from": "the Materials Project"}, {"formula": "Eu6Cl13", "space_group": "C2/c", "share_of_atoms": 0.288, "formation_energy_eV_per_atom": -2.831, "structure_is_by_analogy": true}, {"formula": "Al", "share_of_atoms": 0.005}], "energy_above_that_mixture_meV_per_atom": -4}, "structure": {"cell": {"a": 6.687, "b": 6.927, "c": 12.783, "beta": 92.29}, "sites": [["Eu", "2e", 0, 0.1696, 0.25], ["Al", "4g", 0.1807, 0.2559, 0.9137], ["Cl", "4g", 0.1242, 0.1697, 0.6185], ["Cl", "4g", 0.2645, 0.4924, 0.3278], ["Cl", "4g", 0.2329, 0.327, 0.076], ["Cl", "4g", 0.351, 0.0086, 0.8676]], "relaxed_in": "r²SCAN+rVV10", "before_relaxation": {"source": "a calculated one from the Materials Project", "space_group": "P2/c", "cell": {"a": 7.263, "b": 7.005, "c": 12.615, "beta": 94.63}, "sites": [["Eu", "2e", 0, 0.1554, 0.25], ["Al", "4g", 0.1809, 0.2625, 0.9222], ["Cl", "4g", 0.1025, 0.1805, 0.6118], ["Cl", "4g", 0.2419, 0.4745, 0.3457], ["Cl", "4g", 0.246, 0.3051, 0.0895], ["Cl", "4g", 0.3356, 0.029, 0.8634]]}}, "notes_on_the_results": {"notes": ["DFT reaches this structure both by itself and after a learned potential has taken the relaxation's first steps. No distortion of lower symmetry was looked for, except any that an order of spins or orbitals brings, so the crystal may be unstable against one.", "The lowest orders that were compared lie within 1 meV per magnetic atom of each other, so in this method the crystal would order only below about 10 K, if at all, unless other pairs of spins couple more strongly.", "Through its 8 Cl, Eu shares edges with 2 Al, and corners with 4 Al. Through its 4 Cl, Al shares an edge with 1 Eu, and corners with 2 Eu.", "The strongest bonds, judged by their lengths, form layers, and the shortest contact between those is Cl–Cl at 3.67 Å.", "The formation energy is relative to distorted bcc Eu (antiferromagnetic in r²SCAN+rVV10), fcc Al and Cl₂ molecules.", "The magnetic order is undecided, since the lowest states are too close to rank with confidence.", "The gap depends on the order: in r²SCAN+rVV10 and on the same k-points, another state, with opposed spins and no net moment, has a gap that is 0.10 eV wider.", "The band gap is direct, at Γ. Both edges of the gap belong to the majority spin. The valence bands are as high at the zone-boundary point k = (0.5, 0.5, 0), to within 0.01 eV. r²SCAN puts europium's filled 4f states too high, so the real gap may be much wider than r²SCAN's. Here k is in the reciprocal axes of the conventional cell."]}, "run_times": {"relaxation_and_ground_state": ["The learned potential PET-OMat, first guess at the structure, which DFT may not use (22 atoms): 12 s on 4 vCPUs (Intel Xeon).", "r²SCAN+rVV10 single point, 22 runs (spin-polarised): from 8 s (22 atoms, 18 k-points, light settings) to 23 s (44 atoms, 8 k-points, light settings) on 16 vCPUs (AMD EPYC), summing to 5.5 min.", "r²SCAN+rVV10 relaxation, 8 runs (spin-polarised): from 12 s (22 atoms, 12 k-points, 2 steps) to 42 s (44 atoms, 8 k-points, 7 steps) on 16 vCPUs (AMD EPYC), summing to 3.3 min.", "r²SCAN+rVV10 single point with band energies, 2 runs (22 atoms, 64 k-points, spin-polarised): 30 s (bands at 20 k-points) and 45 s (bands at 66 k-points) on 16 vCPUs (AMD EPYC).", "Together these used 2.7 vCPU-hours."]}}